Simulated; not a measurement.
{"formula": "NbCoRu", "space_group": "P6_3/mmc", "property": "magnetic moments under pressure", "method": {"name": "r²SCAN, from cells of slightly less and more volume with the shape and atoms relaxed, at 0 K", "program": "dft", "known_error": "In our tests of r²SCAN on three strongly magnetic metals, the net moment's fall with pressure was within 12% of the measured one in two of them, but three times too small in YFe₂, and in 29 crystals whose d ln m/d ln V was 1 or more, another meta-GGA found no magnetic order in half, and typically differed by a factor of two in the rest."}, "notes": ["The remaining notes are on the crystal's structure and ground state.", "r²SCAN puts the magnetic metals Cr, Fe and Co too low in energy beside many of their compounds, so one that has been made can seem unstable, most of all where that element is among its competing phases.", "r²SCAN can give a metal moments that are too large, or that the real one lacks, and can choose the wrong order."], "values": {"log_moment_slope_with_log_volume": 6.09, "hydrostatic_bulk_modulus_GPa": 248}, "structure": {"cell": {"a": 4.227, "c": 5.301}, "sites": [["Nb", "2c", "1/3", "2/3", 0.25], ["Co", "2d", "1/3", "2/3", 0.75], ["Ru", "2a", 0, 0, 0]], "relaxed_in": "r²SCAN", "starting_structure": "a calculated one from the Open Quantum Materials Database"}, "ground_state": {"method": "r²SCAN", "program": "dft", "energy_above_hull_meV_per_atom": 36, "magnetic_order": "antiferromagnetic"}, "notes_on_the_results": {"notes": ["With 2% less and more volume (steps of 0.02 in ln V), and the shape and atoms relaxed, in the same magnetic order, the pressure changes by +5.20 and −4.73 GPa, which is a bulk modulus of 248 GPa. Each 1% of volume changes a by 0.33% and c by 0.34%.", "The integral of the spin density's size, which is 0.30 μB per atom, changes by −12.14% when squeezed and by +12.23% when stretched, so d ln m/d ln V is 6.09."]}, "run_times": {"this_property": ["r²SCAN relaxation in a fixed cell, 5 runs (6 atoms, 1,440 k-points, spin-polarised, 1 step): 15 to 18 s each on 16 vCPUs (AMD EPYC), summing to 79 s."]}}